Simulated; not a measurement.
{"formula": "Y6AuSe3S2", "space_group": "C2/m", "property": "plasma frequency and Fermi velocity", "method": {"name": "r²SCAN", "program": "The DFT code and BoltzTraP2 26.3.1", "known_error": "In our tests on 28 metals, its plasma frequencies missed the measured ones by 13% in the median and were mostly too high, most of all in the magnets Fe and FeSn, at 1.7 and 2.6 times the measured."}, "notes": ["BoltzTraP2 interpolated the bands from 1568 irreducible k-points. The sums over the Fermi surface are at 300 K, without spin–orbit coupling. The plasma frequency is Drude's, unscreened. All electrons are taken to have one mean free path λ, which isn't calculated. Correlations that make electrons heavier are left out."], "structure": {"cell": {"a": 7.005, "b": 12.115, "c": 7.043, "beta": 109.28}, "sites": [["Y", "4i", 0.2566, 0, 0.7625], ["Y", "8j", 0.2464, 0.1679, 0.2372], ["Au", "2a", 0, 0, 0], ["Se", "2d", 0, 0.5, 0.5], ["Se", "4h", 0, 0.1684, 0.5], ["S", "4g", 0, 0.3341, 0]], "relaxed_in": "r²SCAN", "starting_structure": "a calculated one from the Alexandria database"}, "values": {"plasma_frequency_eV": 2.38, "rms_fermi_velocity_1e5_m_per_s": 3.72, "resistivity_times_mean_free_path_1e-16_ohm_m2": 35.2, "lowest_plasma_frequency_eV": 2.21, "highest_plasma_frequency_eV": 2.5, "resistivity_times_mean_free_path_along_best_axis_1e-16_ohm_m2": 31.9, "resistivity_times_mean_free_path_along_worst_axis_1e-16_ohm_m2": 39.4}, "ground_state": {"method": "r²SCAN", "program": "dft", "energy_above_hull_meV_per_atom": 0, "magnetic_order": "none"}, "notes_on_the_results": {"notes": ["The plasma frequency is 2.50 eV at 14° from the normal to the ab plane, 2.43 at 14° from a and 2.21 along b, with a root mean square of 2.38. On their own k-mesh, these sums have 0.37 states per eV and atom at the Fermi level.", "The resistivity times λ is 31.9 × 10⁻¹⁶ Ω m² at 12° from [101], 35.0 at 12° from [10−1] and 39.4 along b, with a harmonic mean of 35.2."]}, "run_times": {"this_property": ["r²SCAN single point with band energies, 7 runs (12 atoms, 180 k-points): from 14 s (bands at 84 k-points) to 71 s (bands at 1,568 k-points) on 16 vCPUs, summing to 3.5 min.", "BoltzTraP2, band interpolation and Boltzmann transport, 4 runs (12 atoms, 5 bands): from 3 s (84 irreducible k-points) to 16 s (1,568 irreducible k-points) on 4 vCPUs (Intel Xeon), summing to 27 s.", "Together these used 58 vCPU-minutes."]}}